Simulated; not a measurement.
{"formula": "Na2PbI4", "space_group": "Cmmm", "property": "lattice thermal conductivity", "of": {"temperature_K": 300}, "method": {"name": "the phonons' Boltzmann equation with three-phonon, four-phonon and isotope scattering, and wave-like tunnelling between branches, on forces from r²SCAN+rVV10", "program": "The DFT code, phono3py 4.13 and FourPhonon 1.3, with our own scripts for the force constants", "known_error": "In our tests near 300 K, some in PBEsol, crystals that were too anharmonic for this method or had imaginary modes came out at 0.3 to 4 times the measured value."}, "notes": ["The crystal is taken as perfectly ordered, and any mixing of its elements on one kind of site, as in a solid solution, would usually lower the conductivity, and greatly if their masses differ widely.", "An element's sites are numbered in the order in which the structure lists them.", "Wavevectors q are in the reciprocal axes of the conventional cell.", "The vibrations are calculated without spin–orbit coupling, which can shift them with such heavy atoms.", "The remaining notes are on the crystal's structure and ground state.", "Without spin–orbit coupling, the gap in r²SCAN+rVV10 of a halide of Tl or Pb is typically about 10% too narrow.", "With spin–orbit coupling a gap in r²SCAN+rVV10 is usually too narrow, so it needn't be nearer the real one than the gap without."], "caution": "Some of these results are doubtful; see the notes after them.", "values": {"conductivity_W_per_m_K": null}, "structure": {"cell": {"a": 8.981, "b": 12.824, "c": 4.543}, "sites": [["Na", "4e", 0.25, 0.25, 0], ["Pb", "2c", 0.5, 0, 0.5], ["I", "4g", 0.2434, 0, 0], ["I", "4j", 0, 0.2481, 0.5]], "relaxed_in": "r²SCAN+rVV10", "starting_structure": "a calculated one from the Alexandria database"}, "ground_state": {"method": "r²SCAN+rVV10", "program": "dft", "energy_above_hull_meV_per_atom": 2, "magnetic_order": "none"}, "notes_on_the_results": {"notes": ["The conductivity isn't settled, since in displacements as large as thermal motion's at 300 K the cubic forces are 34.2% of the harmonic ones, and we trust force constants of the lattice at rest only up to 30%. Its phonons' widths are on average 6.3% of their frequencies. The fitted force constants give no imaginary phonon.", "The solution itself came to 0.75 W/(m K), as a mean over directions. That and the figures below may be far off, and count as no values. In our tests, crystals that were too anharmonic mostly came out at 0.4 to 0.9 times their measured conductivities, but CuI at 4 times. The force constants were fitted to the forces in 148 randomly displaced supercells, with Born charges found by perturbation theory with r²SCAN.", "By direction, the solution came to 0.60 W/(m K) along a, 0.56 along b and 1.08 along c.", "The heat capacity is 1.09 MJ/(m³ K). In displacements as large as classical thermal motion's, the cubic forces are 34% of the harmonic ones. The strongest bonds set that figure, which says little of a loosely held atom. Over all the modes, most of which carry little heat, the phonons' widths are on average 6.3% of their frequencies, and would be 3.6% without four-phonon scattering. Four-phonon collisions make 17% of the scattering of those that carry the heat.", "Half of the heat is carried by phonons below 23 cm⁻¹, and nine tenths below 63, in a spectrum that reaches 163 and whose widest gap runs from 103 to 120. Half is carried by free paths of over 12 nm, in modes that hold 2.0% of the heat capacity. Half is carried by phonons that are faster than 1.1 km/s, and half by those that live longer than 13 ps. These medians follow whichever modes still carry the heat, so more scattering can raise them.", "By frequency, in steps of 10 cm⁻¹ from zero, the shares of the heat are 16, 27, 20, 13, 8, 5, 6 and 2%, with 4% above 80. By branch, counted from the lowest at each wavevector, the first 6 carry 24, 20, 26, 6, 7 and 2%, and the other 15 together 14%.", "These are the 8 modes with the largest shares of the heat on this mesh of 1,530 wavevectors, each with its number of equivalent wavevectors, its frequency, speed and lifetime, and their joint share: branch 3 at q = (0, 0, 1/17), ×2, 11 cm⁻¹, 2.4 km/s, 90 ps, 2.6%; branch 1 at q = (1/9, 1/5, 1/17), ×8, 9 cm⁻¹, 1.2 km/s, 86 ps, 2.1%; branch 1 at q = (0, 0, 1/17), ×2, 5 cm⁻¹, 1.2 km/s, 250 ps, 1.9%; branch 2 at q = (1/9, 0, 1/17), ×4, 7 cm⁻¹, 1.2 km/s, 140 ps, 1.8%; branch 1 at q = (1/9, 0, 1/17), ×4, 7 cm⁻¹, 1.1 km/s, 150 ps, 1.7%; branch 3 at q = (0, 1/5, 1/17), ×4, 15 cm⁻¹, 2.1 km/s, 36 ps, 1.6%; branch 1 at q = (1/9, 0, 0), ×2, 5 cm⁻¹, 1.1 km/s, 250 ps, 1.6%; branch 3 at q = (1/9, 1/5, 0), ×4, 14 cm⁻¹, 2.0 km/s, 35 ps, 1.5%. The modes nearest Γ also stand for the longer waves that the mesh misses, so their shares, and those of the lowest frequencies, depend on the mesh. The four-phonon rates are sampled at random, so the lifetime and share of a mode that is scattered mostly that way can be far off.", "It would be 23% higher without four-phonon scattering, the same with one isotope of each element, and 1% lower by relaxation times, which treat every collision as resisting the flow. Tunnelling between modes gives 9% of it, or 0.07 W/(m K), which is left out of the shares of the heat above. Our own correction for the longest sound waves, which phono3py's mesh samples poorly, gives 8% of the conductivity. In grains of 100 nm, whose walls scatter every phonon, it is 0.59 W/(m K), or 79% as much. That includes 0.07 W/(m K) of tunnelling, which was calculated again with the walls' scattering added to the modes' widths. Of the heat in those grains, tunnelling aside, half is carried below 28 cm⁻¹ and nine tenths below 67, and the lowest three branches carry 63%. With tunnelling, the conductivity within such a grain is 0.48 W/(m K) along a, 0.44 along b and 0.86 along c. Tunnelling isn't calculated again for the mean values without four-phonon scattering and with one isotope of each element, but is held at 0.07 W/(m K).", "By the fitted force constants, the lowest optical mode at Γ is 34 cm⁻¹, moving the atoms mostly along a, with 71% of its kinetic energy on I (50% on I2 and 21% on I1), 18% on Pb and 11% on Na; and the lowest mode of the waves that double the cell, at q = (1/2, 1/2, 0), is 20 cm⁻¹, moving the atoms mostly along c, with 54% of its kinetic energy on I (48% on I1) and 45% on Pb. Under 40 cm⁻¹ the fit can be off by tens of cm⁻¹, and can hide a weak instability. A mode can be low because its atoms are heavy, so these shares needn't show which atom is held most loosely.", "At 300 K its phonons are strongly damped. Heat then also shifts their frequencies, which is left out, and can change the value by a third or more.", "A separate calculation of its harmonic spectrum, by frozen waves, found no imaginary mode at its own wavevectors."]}, "run_times": {"this_property": ["Drawing of randomly displaced supercells: 1 s on 4 vCPUs (AMD EPYC).", "r²SCAN+rVV10 single point, 114 runs: from 11 s (21 atoms, 4 k-points) to 32 s (28 atoms, 6 k-points) on 4 vCPUs (Intel Xeon), summing to 36 min.", "r²SCAN+rVV10 single point, 38 runs (35 atoms): from 4 s (4 k-points) to 17 s (6 k-points) on 16 vCPUs, summing to 6.4 min.", "r²SCAN DFPT permittivity and Born charges with their ground state (7 atoms, 32 k-points, 150-point k-mesh for the density and further k-points of its own for the field's response): 72 s on 4 vCPUs (Intel Xeon).", "phono3py and FourPhonon, phonon Boltzmann transport with three-phonon scattering and randomly sampled four-phonon processes, after a fit of force constants to given forces (7 atoms, 1,530 three-phonon q-points): 5.2 min on 16 vCPUs (AMD EPYC).", "Together these used 5.6 vCPU-hours."]}}